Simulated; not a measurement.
{"formula": "LiLa4AlO8", "space_group": "Cmmm", "property": "effective masses", "method": {"name": "r²SCAN without spin–orbit coupling or phonons, as the bare bands' conductivity masses, averaged over each edge's carriers at 300 K", "program": "The DFT code and BoltzTraP2 26.3.1", "known_error": "In our tests against HSE06 with spin–orbit coupling, r²SCAN's mean masses were 8% off for the electrons of 12 semiconductors and 13% off for the holes of nine, which were mostly too light."}, "notes": ["A carrier's mass is the harmonic mean over directions.", "The distance to the next band is the least at one k-point, among the states within 0.1 eV of the edge.", "Coordinates of k are in the reciprocal axes of the conventional cell.", "The remaining notes are on the crystal's structure and ground state.", "The gap in r²SCAN is typically 20 to 30% too narrow, by our tests."], "values": {"electron_mass_mₑ": 0.57, "electron_masses_by_direction_mₑ": {"along a": 0.5, "along c": 0.5, "along b": 0.78}, "electron_density_of_states_mass_mₑ": 0.57, "effective_density_of_conduction_states_at_300_K_per_cm3": 1.1e+19, "conduction_bottom_at": "zone-boundary point k = (0, 1, 0)", "distance_to_the_next_conduction_band_eV": 1.57, "hole_mass_mₑ": 2.1, "hole_masses_by_direction_mₑ": {"along b": 0.87, "along a": 6.2, "along c": 6.9}, "hole_density_of_states_mass_mₑ": 5.5, "effective_density_of_valence_states_at_300_K_per_cm3": 3.2e+20, "valence_top_at": "near k = (0, 0, 0.17)", "distance_to_the_next_valence_band_eV": 0.09}, "structure": {"cell": {"a": 5.336, "b": 12.695, "c": 5.352}, "sites": [["Li", "2a", 0, 0, 0], ["La", "4i", 0, 0.3636, 0], ["La", "4j", 0, 0.1362, 0.5], ["Al", "2c", 0.5, 0, 0.5], ["O", "4i", 0, 0.1804, 0], ["O", "4j", 0, 0.3316, 0.5], ["O", "8o", 0.2569, 0, 0.2608]], "relaxed_in": "r²SCAN", "starting_structure": "a calculated one from the Materials Project"}, "ground_state": {"method": "r²SCAN", "program": "dft", "energy_above_hull_meV_per_atom": 9, "magnetic_order": "none"}, "run_times": {"this_property": ["r²SCAN single point with band energies, 3 runs (14 atoms, 75 k-points): from 13 s (bands at 4 k-points) to 26 s (bands at 62 k-points) on 4 vCPUs (Intel Xeon), summing to 55 s.", "r²SCAN single point with band energies, 4 runs (14 atoms, 75 k-points): from 13 s (bands at 285 k-points) to 21 s (bands at 320 k-points) on 16 vCPUs (Intel Xeon), summing to 66 s.", "BoltzTraP2, band interpolation and Boltzmann transport (14 atoms, 5 bands, 560 irreducible k-points): 20 s on 4 vCPUs (AMD EPYC).", "Together these used 23 vCPU-minutes."]}}